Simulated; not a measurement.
{"formula": "NbCu2Zn", "space_group": "P4/mmm", "property": "optical response and colour of a metal", "method": {"name": "r²SCAN", "program": "dft", "known_error": "In our tests on 21 metals, its reflectance near 633 nm missed the measured one by 4 percentage points in the median, but by 19 to 28 in copper, TiN and AuAl₂, and in an earlier test by 38 in VN."}, "notes": ["The spectrum is that of independent particles, without local fields or spin–orbit coupling. The free electrons' damping isn't calculated, but taken as 0.1 eV. The transitions between bands are smeared by 0.1 eV, and their lifetimes, which would smooth peaks and dips, are left out.", "A reflectance is a flat surface's at normal incidence, and the colour is that of its mirror reflection in daylight. They and ε are means over polarisations. The film is free-standing and has that mean ε, and the sunlight is AM1.5G. The sphere is far smaller than the wavelength, and a value for a range is a mean over photon energy. The dip is the lowest clear local minimum from 390 to 750 nm, and its place is only rough.", "r²SCAN puts the filled d bands of Cu too high, so any transitions from them begin too low, in a true metal by some tenths of an eV.", "The lowest plasmon is taken as the first energy at which ε₁ rises through zero with an ε₂ under 2, or under 5 if that zero is sharp. The strongest peak of energy loss can lie far higher. Over 8 eV ε₁ often grazes zero, so the plasmon can be many eV wide, and another zero could have counted. Its energy hasn't been tested against measurement."], "structure": {"cell": {"a": 2.737, "c": 7.27}, "sites": [["Nb", "1a", 0, 0, 0], ["Cu", "2h", 0.5, 0.5, 0.2731], ["Zn", "1b", 0, 0, 0.5]], "relaxed_in": "r²SCAN", "starting_structure": "a calculated one from the Alexandria database"}, "values": {"unscreened_plasma_energy_of_free_electrons_eV": 7.31, "least_unscreened_plasma_energy_over_polarisations_eV": 5.36, "polarisation_of_plasmon_and_onset": "across c", "lowest_plasmon_eV": 14.27, "interband_onset_eV": null, "reflectance_percent": {"450 nm": 51, "550 nm": 47, "633 nm": 58, "650 nm": 60}, "permittivity_at_633_nm": {"ε1": -5.2, "ε2": 11}, "dip_in_reflectance": {"wavelength_nm": 560, "reflectance_percent": 47}, "interband_ε2": {"0.5 eV": 73, "0.75 eV": 40, "1 eV": 24, "1.25 eV": 16, "1.5 eV": 12, "2 eV": 10, "3 eV": 14, "5 eV": 7.6}, "plasmonic_quality_−ε1/ε2_at_633_nm": 0.48, "colour_CIELAB": {"L*": 76, "a*": 5, "b*": -1, "C*": 5}, "sunlight_absorbed_by_an_opaque_piece_percent": 32, "daylight_through_a_10_nm_film_percent": 33, "width_of_hyperbolic_range_eV": 0.0, "absorption_of_a_small_sphere_in_water_um2_per_um3": {"400 to 700 nm": 18, "700 to 1350 nm": 4.1}, "mean_interband_ε2_from_800_to_2500_nm": 30}, "ground_state": {"method": "r²SCAN", "program": "dft", "energy_above_hull_meV_per_atom": 69, "magnetic_order": "none"}, "notes_on_the_results": {"notes": ["The free electrons' plasma energy is 7.31 eV (8.1 across c and 5.4 along c). The plasmon is given for light polarised across c, where the crystal conducts best. With the transitions between bands, the lowest plasmon lies at 14.27 eV, where that polarisation's ε₁ rises through zero and ε₂, with the free electrons' part, is 1.1.", "Up to 8 eV, the mean ε₂ of the transitions between bands has local peaks of 16 at 2.6 eV and 9.4 at 5.6 eV. For light polarised across c, the ε₂ of the transitions between bands is already over 1 at 0.3 eV, the lowest energy that is looked at, so no onset is given. A clear window, in which it stays under 1 just above the plasmon, is looked for only where the plasmon lies under 5 eV.", "At 633 nm, by axis, ε is −8.8 + 9.9i across c and 2.0 + 13i along c. Depending on the polarisation, it reflects 65% across c and 43% along c, a contrast of 22 points.", "Between 0.5 and 5 eV, a small sphere of it in water absorbs with its most prominent peak at 2.11 eV, where its cross-section for each volume is 19 μm² per μm³ and ε is −4.5 + 10i for the polarisation that absorbs most. By 5 eV that cross-section has risen further, to 71. The sphere's plasmon needs ε₁ near −3.5 and a small ε₂.", "From 1.87 eV to 3.02 eV, ε₁ is negative for one polarisation and positive for another. But to count as hyperbolic it has to be larger in size than ε₂ in both, and no such range is 0.05 eV wide. Within that stretch it comes nearest at 2.14 eV, where ε is −3.8 + 11i across c and 4.4 + 13i along c."]}, "run_times": {"this_property": ["r²SCAN single point with independent-particle optics (4 atoms, 1,024 k-points, 56 bands, k·p interpolation between the k-points): 49 s on 4 vCPUs (AMD EPYC)."]}}